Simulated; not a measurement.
{"series": "Guests making the same hops into vacancies of amorphous TiSi, in which only the guest changes", "guest": "Ru", "host": "amorphous TiSi", "what": "One Ru atom on a site of Ti, hopping into a vacancy of that site's element beside it. A real glass needn't diffuse by vacancies, which can close up, above all when it's warm.", "method": "Plane-wave PAW DFT in our DFT code, in neutral cells at the host's own lattice, with a Gaussian smearing of 0.1 eV and no vibrational terms. r²SCAN relaxed the atoms to about 0.025 eV/Å, and ran climbing-image elastic bands to 0.06, at the one k-point (¼, ¼, ¼) and without the program's default test that a top has only one unstable direction. Its energies are single points with a search for lower electronic states, on a shifted 2×2×2 mesh, with a smooth cutoff centred on 510 eV, and are extrapolated to no smearing. PBEsol and RPBE have the same structures, scaled to the host's volume in that functional, with no relaxation or search of their own, so a very low barrier can come out negative. They start from r²SCAN's state, or for a foreign guest from V to Ni afresh, with a moment on it.", "search": "The learned potential PET-MAD-S 1.6 tried 24 random vacancies, each with up to three of its nearest like atoms. 23 stayed open at both ends of a hop with a barrier, and each took its easiest such hop. r²SCAN ran 12 of them for the host's own atom, and these are among those that it confirmed. So they aren't a fair sample of all its sites, and probably favour that atom over a guest. A guest starts from that atom's band. The potential also relaxed three bowed paths for it, and r²SCAN ran the lowest that went another way, if that was about as low. Other neighbours' hops, and the vacancy's way back round the guest, weren't tried.", "definitions": "The substitution energy is that of exchanging a host atom for the guest, with both elements as reservoirs. It and the binding count from any lower state to which the host relaxed once its atom was put back (host_settled_by_eV). A vacancy's formation energy is against its own element too. The binding is positive where the guest makes the vacancy cheaper to form. The barrier is the path's top over its start. The activation over the host's own atom is the guest's barrier, less that atom's on the same hop and less the binding. An element's reference is its crystal, relaxed in each functional: hexagonal close-packed Ru; hexagonal close-packed Ti. A rate is (kT/h) exp(−barrier/kT), with that prefactor assumed, for a guest that is already at the start. It ignores the hop back, and so is no rate of diffusion. Neighbours lie within 0.45 Å of the sum of the two covalent radii. Charges and volumes are Bader's, and are null where the program warned of unstable basins at or beside the guest, and for Be, whose charges proved erratic. Moments are Hirshfeld's, and in a host that is otherwise no magnet a small one on the cell alone may be an artefact. atoms_near lists those within 3.6 Å of the guest, by their x, y and z from it in Å. band is at the one k-point, and gives each image's distance of the guest from its start in Å, and its energy in eV. Of the other bands, an unfinished one was usually stopped as too high, so its top is no saddle, and one to no well ends under 0.05 eV below its top. band's_warnings are the program's own codes. estimated_change_at_a_relaxed_volume_eV comes from the pressures and the bulk modulus, and isn't included in any value.", "lab_check": "This sort of host hasn't been checked. In metallic glasses, changes between guests in the main method's mean activation over the host's own atom missed those in measured activation energies of diffusion by 105% of their size.", "known_errors": "Sites differ, and one guest's barriers in one host scatter by a median 60% of their mean. A missed path leaves a barrier too high. Twice as many bowed paths from another seed moved 48 barriers by a mean of 0.000 eV (0.0% of their mean size). Going from the one k-point to the mesh moved 1309 barriers of voids and vacancies by a mean of 0.05 eV (5% of their mean size), and a 3×3×3 mesh then moved 16 voids' barriers by a mean of 0.02 eV (1% of their mean size). VASP's r²SCAN, on the same structures, differed from 23 barriers by a mean of 0.005 eV (0.5% of their mean size). The test of a top's order left 13 voids' barriers unchanged, 12 of them in metallic glasses. Three more, in trial cells of nitrides, gave no comparison, as the repeat found a lower start. No larger cell was tried.", "the_host": {"cells": "3 periodic cells with no surface, chosen from four or five for a low energy and no strong Bragg peak, though so small a cell can be partly ordered or demixed. Learned potentials quenched them from the melt (NEP89, under 1 GPa, at about 2, 10 and 30 K/ps). The learned PET-MAD-S 1.6 annealed each briefly and kept whichever of 450 or more local disturbances, swaps of unlike atoms among them, lowered it, and r²SCAN relaxed it to about zero stress. Such a glass can still settle further, and a deposited film can be more porous, less pure or crystalline.", "atoms_in_a_cell": {"Si": 54, "Ti": 54}, "in_r²SCAN_without_spin": {"density_g_cm3": 4.21, "one_cell's_rough_bulk_modulus_GPa": 140, "states_at_the_Fermi_level_per_eV_and_atom": 0.58, "mean_Bader_charges_e": {"Si": -1.16, "Ti": 1.16}}}, "over_the_hops": {"on_Ti_sites": {"substitution_energy_eV": {"count": 4, "mean": {"r²SCAN": 0.28, "PBEsol": 0.36, "RPBE": 0.24}, "r²SCAN's_range": [0.08, 0.51], "r²SCAN's_standard_error": 0.1, "methods'_agreement_beyond_0.05_eV": {"on_each_member's_sign": {"agree": 4, "disagree": 0}, "on_each_pair's_order": {"agree": 5, "disagree": 0, "too_close_to_tell": 1}}}, "binding_to_the_vacancy_eV": {"count": 3, "mean": {"r²SCAN": -0.34, "PBEsol": -0.33, "RPBE": -0.33}, "r²SCAN's_range": [-0.43, -0.21], "r²SCAN's_standard_error": 0.07, "methods'_agreement_beyond_0.05_eV": {"on_each_member's_sign": {"agree": 3, "disagree": 0}, "on_each_pair's_order": {"agree": 2, "disagree": 0, "too_close_to_tell": 1}}}, "barrier_eV": {"count": 4, "mean": {"r²SCAN": 0.88, "PBEsol": 0.93, "RPBE": 0.81}, "r²SCAN's_range": [0.69, 0.99], "r²SCAN's_standard_error": 0.07, "methods'_agreement_beyond_0.05_eV": {"on_each_member's_sign": {"agree": 4, "disagree": 0}, "on_each_pair's_order": {"agree": 5, "disagree": 0, "too_close_to_tell": 1}}}, "activation_over_the_host's_own_atom_eV": {"count": 3, "mean": {"r²SCAN": 0.24, "PBEsol": 0.24, "RPBE": 0.23}, "r²SCAN's_range": [0.11, 0.34], "r²SCAN's_standard_error": 0.07, "methods'_agreement_beyond_0.05_eV": {"on_each_member's_sign": {"agree": 3, "disagree": 0}, "on_each_pair's_order": {"agree": 3, "disagree": 0}}}}}, "hops": [{"hop": 1, "cell": 1, "between_sites_of": "Ti", "barrier_eV": {"r²SCAN": 0.69, "PBEsol": 0.82, "RPBE": 0.64}, "end_over_start_eV": {"r²SCAN": -0.52, "PBEsol": -0.4, "RPBE": -0.44}, "substitution_energy_eV": {"r²SCAN": 0.51, "PBEsol": 0.62, "RPBE": 0.45}, "binding_to_the_vacancy_eV": {"r²SCAN": -0.21, "PBEsol": -0.09, "RPBE": -0.16}, "activation_over_the_host's_own_atom_eV": {"r²SCAN": 0.11, "PBEsol": 0.07, "RPBE": 0.1}, "barrier_of_the_host's_own_atom_eV": {"r²SCAN": 0.79, "PBEsol": 0.83, "RPBE": 0.7}, "vacancy's_formation_energy_with_no_guest_eV": {"r²SCAN": 2.57, "PBEsol": 2.69, "RPBE": 2.38}, "log10_of_the_hop's_rate_per_s": {"100 °C": {"r²SCAN": 3.6, "PBEsol": 1.9, "RPBE": 4.2, "spread": 2.3}, "400 °C": {"r²SCAN": 8.0, "PBEsol": 7.0, "RPBE": 8.3, "spread": 1.3}}, "in_r²SCAN": {"with_no_vacancy": {"distance_from_the_site_Å": 0.5, "neighbours": {"Si": {"count": 4, "shortest_Å": 2.37, "mean_Å": 2.53}, "Ti": {"count": 7, "shortest_Å": 2.62, "mean_Å": 2.94}}, "charge_e": -1.11, "volume_Å³": 19.6, "moment_μB": 0.0}, "at_the_start": {"neighbours": {"Si": {"count": 5, "shortest_Å": 2.45, "mean_Å": 2.58}, "Ti": {"count": 6, "shortest_Å": 2.72, "mean_Å": 3.01}}, "charge_e": -0.8, "volume_Å³": 19.3, "moment_μB": 0.0, "atoms_near": "Si -1.03 1.48 1.66; Si 1.95 1.25 -1.08; Si 1.92 -1.42 0.94; Si -1.66 -1.89 0.67; Si 0.40 -2.59 -0.69; Ti 1.65 1.45 1.59; Ti -0.16 -0.86 2.60; Ti -1.38 -1.49 -2.15; Ti -2.97 0.43 0.40; Si -1.65 2.52 -0.71; Ti -0.04 1.78 -2.61; Si -2.51 0.75 -2.14; Ti 0.64 3.41 -0.04"}, "at_the_top": {"neighbours": {"Si": {"count": 4, "shortest_Å": 2.39, "mean_Å": 2.48}, "Ti": {"count": 5, "shortest_Å": 2.65, "mean_Å": 3.1}}, "charge_e": -0.74, "volume_Å³": 21.2, "moment_μB": 0.0, "atoms_near": "Si -0.37 -2.34 0.25; Si 1.25 -1.09 1.81; Si 1.43 1.96 -0.33; Si -0.25 0.06 -2.61; Ti -2.13 -1.05 -1.19; Ti 0.87 1.77 2.26; Ti -0.76 2.36 -1.72; Si -2.41 -1.56 1.56; Ti 0.82 -2.22 -2.35; Si 2.13 -2.62 -0.22; Ti -0.89 -0.36 3.34"}, "moving_most_across_the_top": "the guest", "at_the_end": {"neighbours": {"Si": {"count": 5, "shortest_Å": 2.43, "mean_Å": 2.51}, "Ti": {"count": 7, "shortest_Å": 2.79, "mean_Å": 3.26}}, "charge_e": -0.69, "volume_Å³": 20.3, "moment_μB": 0.0}, "jump_Å": 2.6, "neighbours_left_behind": 5, "other_atoms_that_moved_over_1_Å": [], "band": [[0.0, 0.0], [0.2, 0.14], [0.7, 0.47], [1.2, 0.65], [1.8, 0.23], [2.4, -0.3], [2.6, -0.41], [2.6, -0.44]], "moved_with_spin": false, "rise_in_the_cell's_pressure_from_start_to_top_GPa": 0.3, "estimated_change_at_a_relaxed_volume_eV": {"barrier": 0.01}}}, {"hop": 2, "cell": 1, "between_sites_of": "Ti", "no_binding": "The guest's places with and without the vacancy are 1.3 Å apart, so the difference between two sites might count as binding.", "doubts": ["At the start, the guest lies over 1 Å from its place in the hop of the host's own atom."], "barrier_eV": {"r²SCAN": 0.86, "PBEsol": 0.91, "RPBE": 0.8}, "end_over_start_eV": {"r²SCAN": 0.19, "PBEsol": 0.49, "RPBE": 0.26}, "substitution_energy_eV": {"r²SCAN": 0.39, "PBEsol": 0.42, "RPBE": 0.35}, "barrier_of_the_host's_own_atom_eV": {"r²SCAN": 0.69, "PBEsol": 0.48, "RPBE": 0.59}, "vacancy's_formation_energy_with_no_guest_eV": {"r²SCAN": 2.22, "PBEsol": 2.21, "RPBE": 2.04}, "log10_of_the_hop's_rate_per_s": {"100 °C": {"r²SCAN": 1.2, "PBEsol": 0.6, "RPBE": 2.1, "spread": 1.5}, "400 °C": {"r²SCAN": 6.7, "PBEsol": 6.3, "RPBE": 7.2, "spread": 0.9}}, "in_r²SCAN": {"with_no_vacancy": {"distance_from_the_site_Å": 0.1, "neighbours": {"Si": {"count": 8, "shortest_Å": 2.39, "mean_Å": 2.59}, "Ti": {"count": 5, "shortest_Å": 2.94, "mean_Å": 3.13}}, "charge_e": -0.83, "volume_Å³": 17.6, "moment_μB": 0.0}, "at_the_start": {"neighbours": {"Si": {"count": 6, "shortest_Å": 2.43, "mean_Å": 2.47}, "Ti": {"count": 5, "shortest_Å": 2.89, "mean_Å": 3.16}}, "charge_e": -0.88, "volume_Å³": 18.5, "moment_μB": 0.0, "atoms_near": "Si 0.63 -2.20 0.81; Si 0.96 2.06 -0.86; Si -1.87 1.04 1.16; Si -2.06 -1.37 -0.27; Si 0.41 -0.04 -2.47; Si 1.33 -0.31 2.11; Ti 0.34 2.12 1.93; Ti -1.13 -0.96 2.49; Ti 0.05 -2.50 -1.72; Ti -1.67 3.01 -0.47; Ti 3.07 1.44 0.88"}, "at_the_top": {"neighbours": {"Si": {"count": 5, "shortest_Å": 2.35, "mean_Å": 2.44}, "Ti": {"count": 4, "shortest_Å": 2.84, "mean_Å": 3.06}}, "charge_e": -0.92, "volume_Å³": 18.8, "moment_μB": 0.0, "atoms_near": "Si 0.19 2.21 -0.77; Si -0.42 -2.24 0.71; Si 0.66 -0.41 2.27; Si -0.42 -0.09 -2.46; Si 2.06 0.49 -1.46; Ti -0.45 2.05 1.92; Ti 2.33 1.52 0.99; Si 2.80 -1.10 0.40; Si -2.65 0.99 1.16; Ti -0.78 -2.55 -1.72; Ti -1.85 -1.00 2.51; Si -2.90 -1.84 0.02; Si 1.73 -2.67 -1.34"}, "moving_most_across_the_top": "the guest", "at_the_end": {"neighbours": {"Si": {"count": 5, "shortest_Å": 2.35, "mean_Å": 2.44}, "Ti": {"count": 6, "shortest_Å": 2.81, "mean_Å": 3.1}}, "charge_e": -0.99, "volume_Å³": 19.4, "moment_μB": 0.0}, "jump_Å": 2.55, "neighbours_left_behind": 7, "other_atoms_that_moved_over_1_Å": ["Si 1.3", "Ti 1.1"], "band": [[0.0, 0.0], [0.1, 0.26], [0.8, 0.85], [1.2, 0.66], [1.4, 0.47], [1.6, 0.41], [1.6, 0.41], [1.7, 0.41], [2.0, 0.45], [2.3, 0.34], [2.5, 0.25]], "moved_with_spin": false, "rise_in_the_cell's_pressure_from_start_to_top_GPa": 0.28, "estimated_change_at_a_relaxed_volume_eV": {"barrier": 0.03}}}, {"hop": 3, "cell": 2, "between_sites_of": "Ti", "barrier_eV": {"r²SCAN": 0.97, "PBEsol": 0.99, "RPBE": 0.87}, "end_over_start_eV": {"r²SCAN": -0.07, "PBEsol": -0.04, "RPBE": -0.02}, "substitution_energy_eV": {"r²SCAN": 0.08, "PBEsol": 0.21, "RPBE": 0.08}, "binding_to_the_vacancy_eV": {"r²SCAN": -0.39, "PBEsol": -0.32, "RPBE": -0.33}, "activation_over_the_host's_own_atom_eV": {"r²SCAN": 0.27, "PBEsol": 0.26, "RPBE": 0.2}, "barrier_of_the_host's_own_atom_eV": {"r²SCAN": 1.09, "PBEsol": 1.05, "RPBE": 1.0}, "vacancy's_formation_energy_with_no_guest_eV": {"r²SCAN": 1.97, "PBEsol": 2.03, "RPBE": 1.84}, "log10_of_the_hop's_rate_per_s": {"100 °C": {"r²SCAN": -0.2, "PBEsol": -0.5, "RPBE": 1.2, "spread": 1.7}, "400 °C": {"r²SCAN": 5.9, "PBEsol": 5.7, "RPBE": 6.6, "spread": 0.9}}, "in_r²SCAN": {"with_no_vacancy": {"distance_from_the_site_Å": 0.4, "neighbours": {"Si": {"count": 5, "shortest_Å": 2.41, "mean_Å": 2.52}, "Ti": {"count": 8, "shortest_Å": 2.83, "mean_Å": 3.06}}, "charge_e": -0.99, "volume_Å³": 19.6, "moment_μB": 0.0}, "at_the_start": {"neighbours": {"Si": {"count": 6, "shortest_Å": 2.47, "mean_Å": 2.63}, "Ti": {"count": 7, "shortest_Å": 2.65, "mean_Å": 3.12}}, "charge_e": -0.73, "volume_Å³": 19.5, "moment_μB": 0.0, "atoms_near": "Si -0.91 1.60 -1.65; Si -1.78 1.65 0.52; Si -0.99 -1.53 -1.69; Si 2.22 0.05 -1.19; Ti -2.53 -0.75 0.16; Si -1.10 -1.01 2.41; Si 2.55 1.24 0.84; Ti 1.21 0.13 2.73; Ti 0.49 2.76 1.29; Ti 0.45 0.10 -3.06; Ti 1.48 -2.24 -1.84; Ti 1.53 2.57 -1.57; Ti 3.02 -1.39 0.82; Si -0.90 1.58 3.10"}, "at_the_top": {"neighbours": {"Si": {"count": 5, "shortest_Å": 2.41, "mean_Å": 2.55}, "Ti": {"count": 4, "shortest_Å": 2.69, "mean_Å": 2.83}}, "charge_e": -0.82, "volume_Å³": 20.1, "moment_μB": 0.0, "atoms_near": "Si 1.07 -2.15 0.21; Si -1.40 -0.31 -2.04; Si 1.63 1.40 -1.29; Si -1.45 0.19 2.10; Ti 1.13 -0.88 -2.27; Si 1.12 -1.01 2.33; Ti 2.76 -0.08 0.55; Ti -2.79 0.71 -0.23; Ti 0.83 1.45 2.39; Si 2.31 2.65 0.58; Ti -0.02 1.48 -3.25"}, "moving_most_across_the_top": "the guest", "at_the_end": {"neighbours": {"Si": {"count": 5, "shortest_Å": 2.34, "mean_Å": 2.41}, "Ti": {"count": 5, "shortest_Å": 2.81, "mean_Å": 3.15}}, "charge_e": -1.11, "volume_Å³": 20.6, "moment_μB": 0.0, "cell's_moment_μB": 0.8}, "jump_Å": 2.64, "neighbours_left_behind": 9, "other_atoms_that_moved_over_1_Å": [], "band": [[0.0, 0.0], [0.6, 0.77], [1.4, 0.98], [2.0, 0.31], [2.0, 0.52], [2.5, 0.24], [2.6, -0.16]], "moved_with_spin": false, "rise_in_the_cell's_pressure_from_start_to_top_GPa": 0.29, "estimated_change_at_a_relaxed_volume_eV": {"barrier": 0.02}}}, {"hop": 4, "cell": 3, "between_sites_of": "Ti", "doubts": ["Some of these results are doubtful; see the notes after them."], "barrier_eV": {"r²SCAN": 0.99, "PBEsol": 1.0, "RPBE": 0.93}, "end_over_start_eV": {"r²SCAN": -0.44, "PBEsol": -0.49, "RPBE": -0.39}, "substitution_energy_eV": {"r²SCAN": 0.15, "PBEsol": 0.19, "RPBE": 0.06}, "binding_to_the_vacancy_eV": {"r²SCAN": -0.43, "PBEsol": -0.58, "RPBE": -0.49}, "activation_over_the_host's_own_atom_eV": {"r²SCAN": 0.34, "PBEsol": 0.39, "RPBE": 0.4}, "barrier_of_the_host's_own_atom_eV": {"r²SCAN": 1.08, "PBEsol": 1.18, "RPBE": 1.02}, "vacancy's_formation_energy_with_no_guest_eV": {"r²SCAN": 2.47, "PBEsol": 2.56, "RPBE": 2.29}, "log10_of_the_hop's_rate_per_s": {"100 °C": {"r²SCAN": -0.5, "PBEsol": -0.6, "RPBE": 0.3, "spread": 0.9}, "400 °C": {"r²SCAN": 5.7, "PBEsol": 5.7, "RPBE": 6.2, "spread": 0.5}}, "in_r²SCAN": {"with_no_vacancy": {"distance_from_the_site_Å": 0.8, "neighbours": {"Si": {"count": 7, "shortest_Å": 2.37, "mean_Å": 2.5}, "Ti": {"count": 6, "shortest_Å": 3.05, "mean_Å": 3.2}}, "charge_e": -1.12, "volume_Å³": 18.6, "moment_μB": 0.0, "cell's_moment_μB": 0.2}, "at_the_start": {"neighbours": {"Si": {"count": 7, "shortest_Å": 2.41, "mean_Å": 2.52}, "Ti": {"count": 4, "shortest_Å": 3.05, "mean_Å": 3.16}}, "charge_e": -0.83, "volume_Å³": 18.7, "moment_μB": 0.0, "atoms_near": "Si 1.70 -1.23 -1.18; Si -0.03 0.29 -2.43; Si -2.05 -0.36 -1.39; Si 0.12 2.46 -0.43; Si 0.45 -0.19 2.48; Si -1.51 -2.12 0.04; Si 1.47 1.75 1.37; Ti 0.79 -2.77 1.01; Ti 2.90 -0.32 0.99; Ti 2.33 1.32 -1.60; Ti -0.20 -2.61 -2.17; Ti -1.97 0.83 2.86"}, "at_the_top": {"neighbours": {"Si": {"count": 5, "shortest_Å": 2.41, "mean_Å": 2.53}, "Ti": {"count": 4, "shortest_Å": 2.62, "mean_Å": 3.1}}, "charge_e": -0.73, "volume_Å³": 19.9, "moment_μB": 0.0, "atoms_near": "Si 1.35 1.16 -1.63; Si 2.02 -0.10 1.39; Si 0.41 -1.31 -2.09; Si -2.49 -0.32 0.61; Ti -1.66 0.70 -1.90; Si -1.49 -2.04 -1.00; Si -0.36 2.67 1.43; Ti 2.03 2.43 0.67; Si 0.83 -2.01 2.41; Ti -0.39 3.03 -1.15; Ti 2.91 -0.76 -1.34; Si -2.44 2.36 0.46"}, "moving_most_across_the_top": "Si, 3.3 Å from the guest", "at_the_end": {"neighbours": {"Si": {"count": 6, "shortest_Å": 2.41, "mean_Å": 2.5}, "Ti": {"count": 7, "shortest_Å": 3.07, "mean_Å": 3.21}}, "charge_e": -0.78, "volume_Å³": 19.2, "moment_μB": 0.0}, "jump_Å": 3.41, "neighbours_left_behind": 9, "other_atoms_that_moved_over_1_Å": [], "band": [[0.0, 0.0], [0.3, 0.16], [0.7, 0.32], [1.4, 0.57], [1.4, 0.76], [1.8, 1.02], [2.1, 0.97], [2.6, 0.92], [3.0, 0.19], [3.4, -0.36], [3.4, -0.44]], "moved_with_spin": false, "rise_in_the_cell's_pressure_from_start_to_top_GPa": 0.22, "estimated_change_at_a_relaxed_volume_eV": {"barrier": 0.0}}, "notes_on_the_results": {"doubts": ["At the start, a host atom lies over 1 Å from its place in the hop of the host's own atom.", "At the end, a host atom lies over 1 Å from its place in the hop of the host's own atom."]}}], "run_times": ["r²SCAN relaxations and elastic bands in our DFT code, for a hop into a vacancy, 4 runs (107 atoms): 23 to 32 s each on one H200.", "searches for lower electronic states, and single points in r²SCAN, PBEsol and RPBE, in our DFT code, 10 runs (107 to 108 atoms): 31 to 131 s each on one H200.", "a search for paths on the learned potential PET-MAD-S 1.6, 4 runs (107 atoms): 466 to 920 s each on 4 vCPUs (AMD EPYC, Intel Xeon).", "r²SCAN relaxations and elastic bands in our DFT code, for a hop into a vacancy, 4 runs (107 atoms): 386 to 964 s each on 16 vCPUs (AMD EPYC).", "r²SCAN relaxations in our DFT code, of a guest on the host's site, 4 runs (108 atoms): 145 to 211 s each on 8 vCPUs (AMD EPYC).", "searches for lower electronic states, and single points in r²SCAN, PBEsol and RPBE, in our DFT code, 4 runs (108 atoms): 826 to 1,544 s each on 16 vCPUs (AMD EPYC).", "r²SCAN relaxation of an element's crystal in our DFT code, 2 runs (2 atoms): 12 s each on 8 vCPUs (AMD EPYC).", "PBEsol relaxation of an element's crystal in our DFT code, 2 runs (2 atoms): 8 to 9 s each on 8 vCPUs (AMD EPYC).", "RPBE relaxation of an element's crystal in our DFT code, 2 runs (2 atoms): 8 s each on 8 vCPUs (AMD EPYC).", "searches for lower electronic states, and single points in r²SCAN, PBEsol and RPBE, in our DFT code (108 atoms): 35 s on one H100."]}